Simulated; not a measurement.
{"formula": "BiInS3", "space_group": "Ama2", "property": "electric field gradients and quadrupole couplings", "method": {"name": "r²SCAN+rVV10", "program": "dft", "known_error": "In our tests on 74 crystals, 83 quadrupole couplings of various elements lay typically 10% from the measured ones, and within 25% four times in five, though small ones can be far off."}, "notes": ["The gradients are for atoms at rest. Vzz is the tensor's principal value of largest size. A coupling is the size of eQVzz/h, for the isotope's tabulated quadrupole moment Q (Stone, IAEA, INDC(NDS)-0833, 2021, and for Bi arXiv:2503.19488). A site's number counts its element's sites in the structure's order. The gradients are calculated with harder PAW data than usual, which can change the gradients at elements other than Bi by about a tenth.", "Spin–orbit coupling is left out, which can move the gradients at and beside Bi and In. In our tests it moved some heavy elements' by next to nothing, and Bi's in Bi₂Se₃ by over half."], "caution": "The crystal's structure or ground state is in some doubt; see the notes after the results.", "structure": {"cell": {"a": 3.812, "b": 19.267, "c": 6.848}, "sites": [["Bi", "4b", 0.25, 0.1553, 0], ["In", "4b", 0.25, 0.3554, 0.0147], ["S", "4b", 0.25, 0.0829, 0.3372], ["S", "4b", 0.25, 0.2345, 0.6322], ["S", "4b", 0.25, 0.4224, 0.3378]], "relaxed_in": "r²SCAN+rVV10", "starting_structure": "a calculated one from the Alexandria database"}, "values": {"sites": {"Bi": {"Vzz_1e21_V_per_m2": 4.22, "asymmetry": 0.61, "Vzz_axis": "towards a neighbouring S", "isotope": "209Bi", "quadrupole_coupling_size_MHz": 43.0, "highest_NQR_line_MHz": 6.95}, "In": {"Vzz_1e21_V_per_m2": 9.58, "asymmetry": 0.27, "isotope": "115In", "quadrupole_coupling_size_MHz": 179, "highest_NQR_line_MHz": 29.6}, "S1": {"Vzz_1e21_V_per_m2": -4.99, "asymmetry": 0.39, "isotope": "33S", "quadrupole_coupling_size_MHz": 8.37, "highest_NQR_line_MHz": 4.29}, "S2": {"Vzz_1e21_V_per_m2": -4.16, "asymmetry": 0.47, "isotope": "33S", "quadrupole_coupling_size_MHz": 6.98, "highest_NQR_line_MHz": 3.62}, "S3": {"Vzz_1e21_V_per_m2": -3.53, "asymmetry": 0.13, "isotope": "33S", "quadrupole_coupling_size_MHz": 5.92, "highest_NQR_line_MHz": 2.97}}}, "ground_state": {"method": "r²SCAN+rVV10", "program": "dft", "energy_above_hull_meV_per_atom": 69, "magnetic_order": "none"}, "notes_on_the_results": {"notes": ["By Löwdin's projections, Bi's p orbital along the axis of Vzz holds 0.72 electrons, and the two across it 0.73 each on average. These counts move charge from anions to cations, so they compare only between sites with like neighbours, and to about 0.03 electron. In our tests an imbalance of under 0.2 electron followed the gradient poorly.", "The remaining notes are on the crystal's structure and ground state.", "The crystal lies 69 meV per atom above another structure of this formula, one built by analogy with a form of InSbS₃, in space group Pnma.", "Spin–orbit coupling narrows the gap in r²SCAN+rVV10 little, if at all. In our tests on such compounds of Pb, Bi or Po, that gap was typically 20 to 30% narrower than HSE06's, which may itself be too wide."]}, "run_times": {"this_property": ["r²SCAN+rVV10 single point with electric field gradients (10 atoms, 144 k-points, 800 eV cutoff): 56 s on 4 vCPUs (AMD EPYC).", "r²SCAN+rVV10 single point (10 atoms, 144 k-points): 41 s on 4 vCPUs (AMD EPYC).", "Together these used 6.5 vCPU-minutes."]}}